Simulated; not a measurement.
{"formula": "Sr4Pd4O11", "space_group": "Pm", "property": "magnetic ground state among collinear orders", "method": {"name": "r²SCAN", "program": "dft", "known_error": "On insulators without a U in our tests, it told rightly whether a magnet has a net moment or is an antiferromagnet in 124 of 135, missed measured ordered moments by 0.4 μB on average, and gave an order to 9 of 22 that really have none. Its competing phases and elements may have used any of our builds. Put on one zero, their energies agreed within 0.13 meV per atom in nine of ten, but about one magnetic run in fifty ended in another state."}, "caution": "Some of these results are doubtful; see the notes after them.", "values": {"magnetic_order": "none", "kind_of_order_is_decided_in_this_method": true, "net_moment_μB_per_formula_unit": 0.0}, "structure": {"cell": {"a": 5.531, "b": 7.998, "c": 5.599, "beta": 90.17}, "sites": [["Sr", "1a", 0, 0, 0], ["Sr", "1a", 0.4767, 0, 0.5019], ["Sr", "1b", -0.0009, 0.5, 0.9161], ["Sr", "1b", 0.5148, 0.5, 0.408], ["Pd", "2c", 0.4968, 0.2526, 0.9567], ["Pd", "2c", 0.9938, 0.2527, 0.4589], ["O", "1a", 0.5376, 0, 0.9615], ["O", "1a", 0.9166, 0, 0.4513], ["O", "1b", 0.0797, 0.5, 0.4671], ["O", "2c", 0.1934, 0.2228, 0.7591], ["O", "2c", 0.2945, 0.2249, 0.2581], ["O", "2c", 0.7022, 0.301, 0.6733], ["O", "2c", 0.7871, 0.2984, 0.1639]], "relaxed_in": "r²SCAN", "starting_structure": "a calculated one from the Open Quantum Materials Database"}, "ground_state": {"method": "r²SCAN", "program": "dft", "energy_above_hull_meV_per_atom": 93}, "notes_on_the_results": {"notes": ["No moments survive from a start with parallel spins.", "In r²SCAN, a gap as narrow as this crystal's is often half the real one, or less."]}}